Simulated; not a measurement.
{"formula": "BaInGa", "space_group": "P-6m2", "property": "Bader charges", "method": {"name": "r²SCAN, with Bader's analysis of the density", "program": "our DFT code", "known_error": "In our tests on over 100 crystals, our DFT code's and VASP's mean charges of an element differed by 0.01 e in the median, and by about 0.3 e at most, in perchlorates, where our DFT code's match a calculation with all the electrons."}, "notes": ["A Bader charge is not an oxidation state: in a salt it's usually smaller, and in an alloy it also counts how the atoms share the space.", "Our own script averages the atoms' charges, and gives any maximum of the density on a bond between two like atoms of a non-metal or metalloid to those atoms.", "Electrons between the atoms, as in an electride, count as an atom's unless the density has a maximum there."], "caution": "The crystal's structure or ground state is in some doubt; see the notes after the results.", "structure": {"cell": {"a": 4.661, "c": 5.209}, "sites": [["Ba", "1a", 0, 0, 0], ["In", "1d", "1/3", "2/3", 0.5], ["Ga", "1f", "2/3", "1/3", 0.5]], "relaxed_in": "r²SCAN", "starting_structure": "a calculated one from the Alexandria database"}, "values": {"mean_charges_e": {"Ba": 1.26, "In": -0.58, "Ga": -0.68}, "mean_basin_volumes_Å3": {"Ba": 31.1, "In": 35.5, "Ga": 31.4}}, "ground_state": {"method": "r²SCAN", "program": "our DFT code", "energy_above_hull_meV_per_atom": 47, "magnetic_order": "none"}, "notes_on_the_results": {"notes": ["The remaining notes are on the crystal's structure and ground state.", "Another structure of this formula, one from the Materials Project in space group C2/m, lies 13 meV per atom below the crystal."]}, "run_times": {"this_property": ["Our DFT code, r²SCAN single point with Bader charges (3 atoms, 2,548 k-points): 31 s on 4 vCPUs (Intel Xeon)."]}}